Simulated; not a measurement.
{"formula": "ZrTi4Fe5", "space_group": "P4/mmm", "property": "orbital make-up of the electronic states", "method": {"name": "r²SCAN, with Löwdin's projections of the states", "program": "our DFT code", "known_error": "In our tests on 61 crystals, our DFT code and VASP agreed within 0.05 eV on a centre and 1 point on a share nine times in ten, but another choice of orbitals often changes a share by 10 to 60% of itself, and typically moves a centre by 0.1 eV, or by 0.3 for an early metal's d and 0.7 for a metal's p."}, "notes": ["Our DFT code projects the states on free atoms' orbitals, made orthogonal by Löwdin's method, and our own script averages over energy, so counts and shares are approximate.", "A shell's centre is the mean energy of the middle 80% of its filled states, over all its element's atoms, and its marks are the means around their 10% and 90% points. Its count includes its share of the bonds, so a formally empty shell has one too.", "Energies are from the Fermi level, and states are counted down to −12 eV, or −17 for Zr 4d and Ti 3d. A shell may have gaps between its marks, so its centre is a mean and needn't be a level. Weight in a distant band can pull a mark far out, and the centre too.", "Densities of states are of both spins, and are converged to about 5%, except beside narrow peaks and in dips. Those at the Fermi level are averaged over about 0.1 eV, so beside a steep edge they take in its tail.", "The rest of the states lies in shells that aren't named, such as most elements' outer s, or in no orbital, as between the atoms. Most metals' empty p shells aren't projected on, so their neighbours' counts and shares take in part of that weight.", "The remaining notes are on the crystal's structure and ground state.", "r²SCAN puts the magnetic metals Cr, Fe and Co too low in energy beside many of their compounds, so one that has been made can seem unstable, most of all where that element is among its competing phases.", "r²SCAN can give a metal moments that are too large, or that the real one lacks, and can choose the wrong order."], "values": {"filled_shells": {"Zr 4d": {"electrons_per_atom": 3.3, "centre_eV": -2.2, "lower_mark_eV": -3.9, "upper_mark_eV": -0.6}, "Ti 3d": {"electrons_per_atom": 2.9, "centre_eV": -1.85, "lower_mark_eV": -3.6, "upper_mark_eV": -0.5}, "Fe 3d": {"electrons_per_atom": 6.9, "centre_eV": -2.04, "lower_mark_eV": -3.4, "upper_mark_eV": -0.6}}, "states_at_the_fermi_level_per_eV_per_atom": 0.67, "mean_states_per_eV_per_atom_in_ranges_from_the_fermi_level": {"−1.5 to 0 eV": 1.24, "−0.3 to 0 eV": 0.99, "0 to 0.3 eV": 0.58, "0 to 1.5 eV": 0.74}, "shares_at_the_fermi_level_percent": {"Fe 3d": 51, "Ti 3d": 24, "Zr 4d": 6, "the rest": 19}, "states_at_the_fermi_level_per_eV_per_atom_of_its_element": {"Zr 4d": 0.4, "Ti 3d": 0.4, "Fe 3d": 0.69}}, "structure": {"cell": {"a": 3.042, "c": 15.31}, "sites": [["Zr", "1a", 0, 0, 0], ["Ti", "2g", 0, 0, 0.2075], ["Ti", "2g", 0, 0, 0.4029], ["Fe", "1d", 0.5, 0.5, 0.5], ["Fe", "2h", 0.5, 0.5, 0.1136], ["Fe", "2h", 0.5, 0.5, 0.3065]], "relaxed_in": "r²SCAN", "starting_structure": "a calculated one from the Alexandria database"}, "ground_state": {"method": "r²SCAN", "program": "our DFT code", "energy_above_hull_meV_per_atom": 59, "magnetic_order": "ferrimagnetic"}, "notes_on_the_results": {"notes": ["Within 1.5 eV of the Fermi level the density of states, per eV and atom and averaged over about 0.1 eV, is highest (1.57) at the upper end of that range. Within 1.5 eV of the Fermi level it is lowest (0.52) at +0.60 eV."]}, "run_times": {"this_property": ["Our DFT code, r²SCAN single point with density of states, 2 runs (10 atoms, 2,420-point k-mesh for the density of states, spin-polarised): 44 s (432 k-points) and 98 s (1,296 k-points) on 16 vCPUs (AMD EPYC)."]}}